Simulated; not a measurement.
{"formula": "CaNiUS3", "space_group": "Cmcm", "property": "magnetic ground state among collinear orders", "method": {"name": "r²SCAN", "program": "dft", "known_error": "On compounds of Ce, Yb and the actinides in our tests, it told rightly whether a magnet has a net moment or is an antiferromagnet in 29 of 41, and gave moments to 30 of 43 that have no magnetic order. Its competing phases and elements may have used any of our builds. Put on one zero, their energies agreed within 0.13 meV per atom in nine of ten, but about one magnetic run in fifty ended in another state."}, "notes": ["The moments are spins alone, and a site's is that within a sphere whose radius is about 0.4 of its atom's shortest bond.", "A label such as S1 counts that element's sites, in the structure's order.", "The values with spin–orbit coupling rest on a further run, with no atom moved and the spins started along c. All the others leave it out. A small change in an actinide's spin doesn't show that the coupling matters little.", "A partly filled 5f shell has several states in r²SCAN, and a calculation can end in one that is up to 0.1 eV per atom above the lowest, with another gap and another ranking of the magnetic orders.", "The moments on uranium are the spins alone, without the orbital moment, which opposes the spin and is usually as large or larger. The real moments on uranium, and their order, may be quite different, or they may vanish.", "r²SCAN puts the filled 5f levels of uranium too high and the empty ones too low, so the real gap may be much wider than r²SCAN's."], "caution": "Some of these results are doubtful; see the notes after them.", "values": {"magnetic_order": "ferrimagnetic", "kind_of_order_is_decided_in_this_method": true, "net_moment_μB_per_formula_unit": 2.0, "magnetisation_T": 0.19, "site_moments_μB": {"Ni": -0.29, "U": 2.06, "S1": -0.04, "S2": -0.04}, "with_spin_orbit": {"sizes_of_spin_moments_μB": {"Ni": 0.27, "U": 1.92}, "net_spin_moment_μB_per_formula_unit": 1.9}, "without_it_on_the_same_k_points": {"sizes_of_spin_moments_μB": {"Ni": 0.29, "U": 2.06}, "net_spin_moment_μB_per_formula_unit": 2.0}}, "structure": {"cell": {"a": 3.822, "b": 12.449, "c": 10.219}, "sites": [["Ca", "4c", 0, 0.2516, 0.25], ["Ni", "4c", 0, 0.5232, 0.25], ["U", "4a", 0, 0, 0], ["S", "4c", 0, 0.9213, 0.25], ["S", "8f", 0, 0.3577, 0.5821]], "relaxed_in": "r²SCAN", "starting_structure": "a calculated one from the Alexandria database"}, "ground_state": {"method": "r²SCAN", "program": "dft", "energy_above_hull_meV_per_atom": 33}, "notes_on_the_results": {"notes": ["By their coarse meshes of k-points, the list's energies can be several meV off.", "This is the lowest state found from ten collinear starts. The list's distances and energies, per U, are from rougher runs with fewer k-points, on the structure relaxed from parallel spins. With the full k-points, and relaxed only where that promised a gain, the best other state whose large spins aren't parallel lies 1.1 meV per U higher. The list leaves out further states, from +13.9 up."]}}